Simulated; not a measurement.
{"formula": "TcSeS", "space_group": "F-43m", "property": "spin–orbit splittings at the band edges", "method": {"name": "r²SCAN with spin–orbit coupling", "program": "dft", "known_error": "In our tests on 11 semiconductors with no atom heavier than tellurium, r²SCAN's split-off energies were typically 5% under the measured ones (in Carrier and Wei, arXiv:cond-mat/0403409), while its gaps are usually too narrow, and its spin splittings have had only one test against measurement (Sakano et al., arXiv:1205.3005)."}, "notes": ["The bands, and so the gap, were made self-consistent with spin–orbit coupling, with no atom moved.", "Coordinates of k are in the reciprocal axes of the conventional cell."], "caution": "The crystal's structure or ground state is in some doubt; see the notes after the results.", "values": {"r²SCAN_gap_without_the_coupling_eV": 0.25, "r²SCAN_gap_with_the_coupling_eV": 0.18, "valence_top_at": "near k = (0.01, 0.01, 0.01)", "conduction_bottom_at": "X", "valence_split_off_energy_eV": 0.21, "valence_spin_splitting_meV": 2, "conduction_spin_splitting_meV": 0, "conduction_spin_splitting_coefficient_α_eV_Å": "under 0.05"}, "structure": {"cell": {"a": 9.691}, "sites": [["Tc", "16e", 0.1016, 0.1016, 0.1016], ["Se", "16e", 0.3699, 0.3699, 0.3699], ["S", "16e", 0.8678, 0.8678, 0.8678]], "relaxed_in": "r²SCAN", "starting_structure": "a guess, made by putting other elements into another crystal's structure, and relaxing or resizing it with learned potentials"}, "ground_state": {"method": "r²SCAN", "program": "dft", "energy_above_hull_meV_per_atom": 0, "magnetic_order": "none"}, "notes_on_the_results": {"notes": ["Without the coupling, the valence edge at Γ is a threefold level. With it, the edge there is fourfold, counting spins, and a twofold level lies 209 meV lower, which is the split-off energy.", "Without the coupling, the conduction edge isn't a threefold level that lies clear of the other bands, so it gets no split-off energy.", "Spins at the valence edge: the band's two branches lie 2.2 meV apart. The edge lies 0.012 Å⁻¹ from Γ, where time reversal makes them meet, and 1.0 meV higher than the band there. At Γ the level is fourfold, or nearly, so no one linear coefficient describes it. In the directions that were tried, a step of 0.004 Å⁻¹ parts the two levels nearest the gap as an α of up to 0.06 eV Å would, which doesn't count.", "Spins at the conduction edge: the band's two branches lie within 1 meV of each other. Near X they have no splitting that is linear in k, or one with a coefficient under 0.05 eV Å. The fit gives about 0.044, which is too small to be resolved here.", "The remaining notes are on the crystal's structure and ground state.", "In r²SCAN, a gap as narrow as this crystal's is often half the real one, or less."]}, "run_times": {"this_property": ["r²SCAN+SOC single point with band energies (12 atoms, 4×4×4 k-mesh, with a search for the band edges over many further k-points): 36 s on 16 vCPUs (Intel Xeon)."]}}